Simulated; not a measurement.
{"formula": "CuInCr4Se8", "space_group": "F-43m", "property": "vacancy", "of": {"defect": "Se vacancy", "site": ["Se", "16e", 0.3892, 0.3892, 0.3892], "charge": 0}, "method": {"name": "r²SCAN supercell, relaxed in a fixed cell", "program": "dft", "known_error": "In 25 pure metals the vacancy's energy was 0.3 eV from the measured one on average and up to 1.1 eV off, and five vacancies other than O's in compounds with a gap were 0.2 to 1.1 eV too low; no alloy or metallic compound was checked, and of magnetic compounds only two oxides, whose O vacancies were 0.3 and 0.9 eV too high."}, "notes": ["It is in a ferromagnetic supercell of 70 atoms that repeats every 10.6 Å.", "In the compound the chemical potential of Se is at most its element's, and wherever it is lower, the vacancy costs less by as much.", "Only the neutral defect was calculated, though in a crystal with a gap a charged one may cost less.", "An element's sites are numbered in the order in which the structure lists them.", "The remaining notes are on the crystal's structure and ground state.", "r²SCAN can choose the wrong magnetic order, or give one to a crystal that really has none."], "caution": "The crystal's structure or ground state is in some doubt; see the notes after the results.", "structure": {"cell": {"a": 10.637}, "sites": [["Cu", "4a", 0, 0, 0], ["In", "4c", 0.25, 0.25, 0.25], ["Cr", "16e", 0.6295, 0.6295, 0.6295], ["Se", "16e", 0.3892, 0.3892, 0.3892], ["Se", "16e", 0.8667, 0.8667, 0.8667]], "relaxed_in": "r²SCAN", "starting_structure": "a calculated one from the Materials Project"}, "values": {"formation_energy_with_its_atom_put_in_its_element_eV": 2.23, "the_same_with_no_atom_moved_eV": 3.05, "element_as": "trigonal Se (space group P3_121)", "change_of_net_moment_muB": 0.0}, "ground_state": {"method": "r²SCAN", "program": "dft", "energy_above_hull_meV_per_atom": 0, "magnetic_order": "ferromagnetic"}, "notes_on_the_results": {"notes": ["Of the sites that DFT relaxed, the cheapest is Se1.", "Relaxing moves the nearest atoms: 1 In by 0.89 Å inwards; 3 Cr by 0.06 Å outwards on average.", "The crystal's gap in r²SCAN is 0.13 eV, and the vacancy leaves no level deep in it, and no free electrons or holes. Its filled levels lie in the valence band or near it, so any electrons that it frees lie that low, which doesn't rule out a deep donor.", "A learned potential (PET-OMat) gave DFT its first guesses, and found no other low minimum by pushing the atoms around this vacancy. From the undistorted crystal, DFT reached the same energy. Also relaxed: Se2, 0.29 eV higher (its largest move is Cu's 0.63 Å and its highest filled level lies about 0.6 eV above the valence band).", "The remaining notes are on the crystal's structure and ground state.", "The gap depends on the magnetic order: on the k-points of the final runs in r²SCAN, an order with opposed spins at +7.5 meV per Cr has a gap about 0.6 eV wider than the given order's.", "Calculated moments can open a gap as narrow as this crystal's in one that is really a metal, as r²SCAN's do in TaSe₂, though a real gap may also be wider."]}, "run_times": {"this_property": ["The learned potential PET-OMat, relaxations of a supercell with a vacancy (69 atoms, 2 defect positions): 53 s on 16 vCPUs (AMD EPYC).", "r²SCAN relaxation in a fixed cell, 5 runs (3×3×3 k-mesh, spin-polarised): from 5.5 min (69 atoms, 5 steps) to 8.5 min (69 atoms, 8 steps) on 16 vCPUs (AMD EPYC), summing to 32 min.", "r²SCAN single point, 5 runs (69 atoms, spin-polarised): from 3.4 min (3×3×3 k-mesh) to 6.0 min (45 k-points) on 16 vCPUs (AMD EPYC), summing to 21 min.", "r²SCAN single point, 2 runs (14 atoms, spin-polarised): 46 s (135 k-points) and 71 s (225 k-points) on 4 vCPUs (AMD EPYC).", "Together these used 14 vCPU-hours.", "Its runs, timed or not, include those on the perfect crystal, but not any shared ones behind its element's energy."]}}